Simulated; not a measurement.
{"formula": "AcNF", "space_group": "C2/m", "property": "band gap", "method": {"name": "HSE06, without phonons or spin–orbit coupling, but for the values that name the coupling", "program": "dft", "known_error": "In our tests on 150 semiconductors to which it gave 1 to 4 eV, HSE06 missed the measured gap by 0.3 eV on average, and was up to about 1 eV too narrow in ionic ones."}, "notes": ["HSE06's band edges were sought on its k-mesh, at points where the ground state's bands lie at or near their edges, and where its own levels pointed to a narrower gap. So a place that symmetry doesn't fix is usually taken from those bands, and is only rough.", "The change that spin–orbit coupling makes to the gap is from HSE06 made self-consistent with it.", "Coordinates of k are in the reciprocal axes of the conventional cell."], "values": {"band_gap_eV": 1.56, "gap_type": "indirect", "valence_top_at": "zone-boundary point k = (1, 0, 0)", "conduction_bottom_at": "near k = (0.71, 0, 0.06)", "least_direct_gap_eV": 1.6, "least_direct_gap_at": "zone-boundary point k = (1, 0, 0)", "band_gap_with_spin_orbit_eV": 1.57, "least_direct_gap_with_spin_orbit_eV": 1.61}, "structure": {"cell": {"a": 7.561, "b": 3.925, "c": 6.845, "beta": 96.1}, "sites": [["Ac", "4i", 0.1476, 0, 0.2151], ["N", "4i", 0.4313, 0, 0.0677], ["F", "4i", 0.1745, 0, 0.607]], "relaxed_in": "r²SCAN", "starting_structure": "a calculated one from the Alexandria database"}, "ground_state": {"method": "r²SCAN", "program": "dft", "energy_above_hull_meV_per_atom": 53, "band_gap_eV": 1.0, "band_gap_with_spin_orbit_eV": 1.01, "magnetic_order": "none"}, "notes_on_the_results": {"notes": ["At their nearest, the two edges' k-points lie 0.24 Å⁻¹ apart."]}, "run_times": {"this_property": ["HSE06 single point with band energies, 2 runs (6 atoms): 11 s (50 k-points, bands at 2 k-points) and 12 s (192 k-points, bands at 4 k-points) on 16 vCPUs.", "HSE06+SOC single point with band energies (6 atoms, 50 k-points, bands at 2 k-points): 4.7 min on 32 vCPUs (Intel Xeon).", "Together these used 2.6 vCPU-hours."]}}